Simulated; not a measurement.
{"material": "amorphous SiO₂/largely crystalline HfO₂ with an oxide layer of C, at 10.9×10¹⁴ cations/cm²", "family": "thinner and thicker dipole layers between amorphous silica and largely crystalline hafnia", "design": {"dopant": "C", "codopant": null, "share": 50, "cations": 12}, "added_cations_1e14_per_cm2": {"C": 10.88}, "method": "Learned potentials made this structure. NEP89 quenched the two films, and PET-MAD relaxed them, and then, with every mass set to 25 u, melted the middle of the stack at 5000 K, held it at 3200 K for 4.5 ps, cooled it to 1400 K in 9 ps and then to 100 K, and relaxed it. r²SCAN at 500 eV (PAW, Γ point, dipole correction) then relaxed it for up to 12 steps, towards 0.12 eV/Å. Atoms tagged 0 stayed where the potentials put them, and those tagged 2 moved as one body. The undoped stacks' and crystalline oxides' values were calculated beforehand in the DFT code, with the same PAW files. A threshold shift is the vacuum step of a blank, which is the same stack with a layer of HfO₂, less this stack's. In trials with C alone, at eight cations a cell, no chain of bonds joined the silica to the hafnia in 12 of 16 cells. The shift of such a cell is that of two separate faces with the oxide between them, and not of a bonded gate stack. About half of the carbon was free CO₂. The blank's layer has as many cations as this one. What HSE06 adds to the blank is taken from a blank with eight. No cell was tested for whether bonds still join the silica to the hafnia.", "check_against_measurements": "At this dose the method failed its check. With La, Al and Y, mean shifts from the blank were 0.37 V off, where predicting no shift gives 0.29, though the three came out in the measured order. From the stack with no layer, which wasn't the check's zero, they were 0.20 V off. The measured values were interpolated or scaled from other doses, and the other elements and quantities are unchecked at this one. No measured shift was compared for C.", "limits": "There is no silicon channel, gate metal or fixed charge, and the layer was put at the interface by hand. The potentials have no explicit long-range electrostatics. PET-MAD's energies favour large dipoles more than r²SCAN's do, so it probably exaggerates differences between layers. The slab's free faces can set its gap. The melt's height is fixed by an assumed volume for each oxide, which the added thickness mostly repeats.", "note": "This is one small glass. Its step scatters from glass to glass by 0.6 to 1.2 V, depending on the layer, so only the mean of many is a prediction. A state's shares are as the DFT code divides it among the atoms, and another division would give other shares.", "zero_of_the_shifts": "The blank only adds HfO₂ to HfO₂, which should shift nothing, yet its vacuum step lies 0.41 ± 0.05 V from that of the stack with no layer, for an unknown cause. So the zero of these shifts is unsure by about that much, and those from the blank were mostly more negative than the measured ones.", "r2SCAN": {"vacuum_step_hafnia_less_silica_eV": -0.192, "slab_gap_eV": 4.169, "highest_filled_state_shares": {"O": 0.95, "Si": 0.0, "Hf": 0.04, "C": 0.0}, "lowest_empty_state_shares": {"O": 0.66, "Si": 0.28, "Hf": 0.0, "C": 0.05}, "threshold_shift_V": -1.584, "largest_force_left_eV_per_angstrom": 1.081, "dopants": {"C": {"effective_coordination_number": 1.93, "oxygen_bond_angstrom": 1.164, "share_of_its_oxygens_on_Si": 0.0, "share_of_its_oxygens_on_Hf": 0.17}}, "Si_O_Si_bridges": 48, "oxygens_on_one_Si": 0, "O_O_bonds": 1}, "structure_from_the_learned_potentials": {"cell_angstrom": [10.5, 10.5, 32.0], "elements": "O Si O Si O O O O O O Si O Si O O O O Si O Si O O O Si O O Si O O O O Si Si Si O O Si O Si O O O O O O O Si Si Si O Si O Si Si O Si O O O O Si O Si Si O O O O O O Si O O Hf O O O O O O O Hf O O Hf O O Hf Hf Hf Hf O O O O O Hf O O O O O Hf O Hf Hf Hf O Hf O Hf Hf O O O Hf O Hf Hf O O O O Hf O O O O O O Hf O O Hf O O Hf O O Hf Hf O O O C O C C O C O C O O C O O O O O C O O O C C C O O O C O O O C O O O O O", "tags": "100011000101101101011011100110011111000111001110001001111000010000000100112112122211122211122211212112212121122112112112212212222112221121122211111111111111111111111111111111111111", "positions_angstrom": [[1.128, 3.086, 10.153], [8.499, 0.38, 6.332], [6.005, 5.307, 7.924], [9.253, 5.872, 6.867], [7.0, 2.176, 11.938], [6.945, 3.868, 9.903], [2.183, 1.842, 8.113], [8.112, 10.235, 7.775], [0.698, 2.908, 6.192], [6.136, 9.045, 9.228], [9.8, 2.844, 7.04], [9.484, 5.566, 10.315], [0.981, 1.798, 9.187], [5.594, 0.103, 7.306], [2.895, 3.543, 11.969], [9.083, 0.818, 11.295], [1.512, 9.627, 7.782], [6.42, 8.564, 10.742], [10.091, 1.973, 8.376], [9.092, 7.04, 9.752], [4.364, 3.924, 9.677], [7.318, 10.379, 5.32], [6.908, 1.015, 9.621], [4.052, 4.41, 11.2], [6.888, 9.88, 11.619], [7.854, 5.862, 6.035], [1.434, 7.113, 6.018], [0.231, 9.534, 12.321], [2.962, 8.245, 9.685], [1.994, 0.681, 5.752], [9.397, 4.352, 7.406], [0.465, 8.004, 11.782], [0.137, 0.476, 11.573], [1.318, 3.156, 11.753], [10.108, 6.781, 12.531], [4.983, 8.027, 11.359], [5.011, 2.874, 6.117], [5.503, 6.865, 5.817], [4.252, 7.87, 5.825], [7.689, 7.522, 10.514], [2.092, 7.802, 11.977], [0.896, 0.476, 10.127], [9.069, 6.907, 8.131], [4.816, 9.271, 5.109], [10.338, 7.996, 10.256], [3.525, 5.921, 11.044], [6.931, 3.768, 11.545], [2.5, 8.381, 8.173], [2.096, 2.129, 6.508], [8.59, 2.023, 6.31], [3.431, 7.521, 11.049], [5.71, 4.23, 5.536], [5.738, 3.947, 8.801], [9.618, 5.3, 11.909], [8.151, 4.617, 12.253], [7.478, 0.841, 11.138], [0.312, 4.287, 12.32], [1.685, 7.072, 7.637], [0.053, 6.23, 5.899], [9.991, 10.393, 6.026], [1.025, 9.971, 6.251], [5.464, 4.321, 12.025], [6.66, 10.376, 8.488], [6.28, 5.552, 6.323], [3.852, 8.416, 7.292], [5.303, 1.534, 5.235], [3.381, 3.003, 6.083], [5.571, 2.79, 7.662], [1.128, 8.597, 5.423], [0.886, 1.7, 12.386], [5.718, 0.02, 5.683], [2.946, 6.941, 5.332], [1.178, 5.332, 23.202], [8.169, 9.281, 21.577], [6.424, 9.204, 25.071], [8.14, 2.599, 22.932], [2.908, 8.14, 21.198], [6.421, 3.957, 25.072], [9.951, 2.909, 21.178], [8.174, 3.631, 26.883], [8.174, 8.882, 26.884], [4.672, 5.071, 25.366], [6.421, 5.256, 21.307], [1.189, 7.874, 23.047], [9.918, 1.482, 22.702], [9.922, 9.205, 25.068], [1.18, 1.189, 26.831], [8.172, 10.32, 25.358], [1.158, 4.066, 21.585], [2.92, 1.489, 22.71], [8.242, 4.126, 21.572], [9.926, 1.23, 24.877], [4.674, 1.189, 26.83], [2.92, 3.958, 25.073], [8.196, 5.332, 23.221], [1.136, 4.26, 19.154], [4.674, 10.319, 25.359], [4.673, 7.862, 23.007], [1.171, 3.629, 26.891], [8.773, 0.47, 16.978], [6.692, 2.729, 21.039], [6.423, 6.481, 24.881], [2.922, 7.735, 26.463], [9.917, 5.386, 21.265], [2.922, 2.482, 26.458], [4.556, 4.09, 21.508], [9.923, 2.484, 26.459], [4.656, 5.343, 23.215], [1.192, 9.316, 21.611], [1.168, 8.882, 26.885], [1.173, 5.069, 25.366], [9.943, 6.749, 22.749], [8.169, 0.06, 23.196], [2.925, 1.235, 24.871], [9.927, 0.093, 21.249], [2.932, 6.737, 22.738], [4.668, 3.629, 26.887], [6.409, 6.695, 22.732], [4.678, 9.297, 21.575], [9.926, 3.954, 25.072], [8.166, 1.192, 26.828], [6.423, 8.086, 21.203], [1.179, 6.441, 26.835], [1.171, 10.321, 25.358], [9.966, 8.145, 21.216], [2.927, 6.485, 24.878], [2.921, 9.209, 25.076], [9.922, 6.481, 24.881], [8.174, 6.441, 26.836], [2.163, 1.556, 18.025], [6.428, 1.405, 22.725], [6.421, 1.231, 24.872], [4.674, 8.878, 26.884], [6.424, 7.733, 26.463], [5.61, 2.999, 20.098], [1.156, 2.601, 23.018], [9.923, 7.737, 26.46], [4.722, 2.594, 22.868], [6.421, 0.036, 21.267], [6.421, 2.484, 26.456], [8.175, 5.071, 25.363], [4.673, 6.438, 26.84], [2.928, 0.101, 21.272], [4.68, 0.072, 23.204], [4.366, 8.198, 18.53], [8.388, 8.801, 19.102], [7.852, 0.711, 17.642], [4.037, 0.651, 11.782], [4.077, 7.265, 17.926], [2.238, 4.023, 15.266], [4.276, 0.53, 16.093], [7.168, 4.259, 18.417], [9.891, 7.165, 18.439], [1.569, 9.941, 18.77], [9.248, 6.036, 15.376], [2.582, 2.966, 15.095], [4.657, 9.149, 19.142], [6.821, 8.354, 14.183], [3.903, 7.89, 14.603], [4.092, 0.671, 12.938], [9.159, 7.981, 18.783], [2.926, 5.368, 21.243], [2.007, 8.578, 15.749], [6.936, 0.954, 18.309], [6.591, 8.541, 15.298], [0.453, 3.803, 18.328], [5.143, 1.254, 15.832], [9.013, 7.115, 15.73], [8.055, 4.204, 19.178], [9.469, 4.95, 15.043], [2.952, 8.236, 15.169], [8.18, 7.846, 22.999], [6.03, 1.957, 15.582], [1.174, 0.079, 23.203], [1.875, 0.502, 18.398], [10.277, 3.367, 17.506], [6.38, 4.377, 17.59], [3.979, 0.625, 10.623], [6.369, 8.742, 16.424], [2.834, 2.899, 21.188]]}, "structure_after_r2SCAN": {"cell_angstrom": [10.5, 10.5, 32.0], "elements": "O Si O Si O O O O O O Si O Si O O O O Si O Si O O O Si O O Si O O O O Si Si Si O O Si O Si O O O O O O O Si Si Si O Si O Si Si O Si O O O O Si O Si Si O O O O O O Si O O Hf O O O O O O O Hf O O Hf O O Hf Hf Hf Hf O O O O O Hf O O O O O Hf O Hf Hf Hf O Hf O Hf Hf O O O Hf O Hf Hf O O O O Hf O O O O O O Hf O O Hf O O Hf O O Hf Hf O O O C O C C O C O C O O C O O O O O C O O O C C C O O O C O O O C O O O O O", "tags": "100011000101101101011011100110011111000111001110001001111000010000000100112112122211122211122211212112212121122112112112212212222112221121122211111111111111111111111111111111111111", "positions_angstrom": [[1.127, 3.083, 10.158], [8.499, 0.38, 6.332], [6.005, 5.307, 7.924], [9.253, 5.872, 6.867], [6.999, 2.169, 11.946], [6.94, 3.857, 9.904], [2.183, 1.842, 8.113], [8.112, 10.235, 7.775], [0.698, 2.908, 6.192], [6.133, 9.054, 9.238], [9.8, 2.844, 7.04], [9.485, 5.567, 10.316], [0.981, 1.8, 9.187], [5.594, 0.103, 7.306], [2.89, 3.552, 11.984], [9.079, 0.808, 11.291], [1.512, 9.627, 7.782], [6.417, 8.559, 10.748], [10.091, 1.973, 8.376], [9.088, 7.038, 9.752], [4.365, 3.918, 9.682], [7.318, 10.379, 5.32], [6.887, 1.004, 9.634], [4.051, 4.406, 11.206], [6.891, 9.867, 11.638], [7.854, 5.862, 6.035], [1.434, 7.113, 6.018], [0.238, 9.536, 12.314], [2.964, 8.255, 9.686], [1.994, 0.681, 5.752], [9.397, 4.352, 7.406], [0.456, 8.002, 11.783], [0.137, 0.477, 11.57], [1.317, 3.157, 11.757], [10.103, 6.78, 12.527], [4.974, 8.034, 11.36], [5.011, 2.874, 6.117], [5.503, 6.865, 5.817], [4.252, 7.87, 5.825], [7.684, 7.517, 10.502], [2.086, 7.792, 11.967], [0.902, 0.479, 10.127], [9.069, 6.907, 8.131], [4.816, 9.271, 5.109], [10.33, 7.997, 10.257], [3.53, 5.919, 11.038], [6.926, 3.758, 11.547], [2.5, 8.381, 8.173], [2.096, 2.129, 6.508], [8.59, 2.023, 6.31], [3.429, 7.517, 11.042], [5.71, 4.23, 5.536], [5.738, 3.947, 8.801], [9.611, 5.301, 11.91], [8.151, 4.604, 12.246], [7.47, 0.832, 11.147], [0.307, 4.289, 12.315], [1.685, 7.072, 7.637], [0.053, 6.23, 5.899], [9.991, 10.393, 6.026], [1.025, 9.971, 6.251], [5.461, 4.313, 12.025], [6.66, 10.376, 8.488], [6.28, 5.552, 6.323], [3.852, 8.416, 7.292], [5.303, 1.534, 5.235], [3.381, 3.003, 6.083], [5.571, 2.79, 7.662], [1.128, 8.597, 5.423], [0.883, 1.7, 12.386], [5.718, 0.02, 5.683], [2.946, 6.941, 5.332], [1.437, 4.875, 23.386], [8.411, 8.811, 21.796], [6.673, 8.746, 25.264], [8.375, 2.143, 23.07], [3.157, 7.664, 21.393], [6.671, 3.499, 25.265], [10.228, 2.432, 21.35], [8.424, 3.173, 27.076], [8.423, 8.425, 27.077], [4.921, 4.614, 25.558], [6.626, 4.798, 21.548], [1.417, 7.406, 23.229], [10.165, 1.025, 22.893], [10.172, 8.747, 25.26], [1.43, 0.731, 27.023], [8.422, 9.862, 25.55], [1.424, 3.592, 21.788], [3.168, 1.016, 22.902], [8.523, 3.667, 21.69], [10.175, 0.773, 25.069], [4.924, 0.731, 27.023], [3.169, 3.5, 25.266], [8.452, 4.883, 23.378], [1.396, 3.872, 19.357], [4.923, 9.861, 25.551], [4.914, 7.395, 23.218], [1.42, 3.171, 27.084], [9.676, -0.05, 17.446], [6.915, 2.27, 21.195], [6.672, 6.024, 25.074], [3.172, 7.277, 26.655], [10.198, 4.914, 21.445], [3.171, 2.024, 26.65], [4.821, 3.664, 21.736], [10.172, 2.027, 26.651], [4.878, 4.863, 23.407], [1.414, 8.826, 21.81], [1.418, 8.424, 27.078], [1.422, 4.612, 25.558], [10.174, 6.271, 22.939], [8.42, -0.39, 23.386], [3.174, 0.777, 25.063], [10.172, -0.362, 21.444], [3.168, 6.277, 22.936], [4.918, 3.171, 27.079], [6.669, 6.24, 22.942], [4.921, 8.826, 21.782], [10.175, 3.496, 25.264], [8.415, 0.734, 27.021], [6.678, 7.621, 21.41], [1.428, 5.984, 27.027], [1.421, 9.863, 25.55], [10.175, 7.664, 21.393], [3.177, 6.027, 25.071], [3.17, 8.752, 25.268], [10.172, 6.023, 25.074], [8.424, 5.983, 27.029], [1.962, 0.925, 18.778], [6.68, 0.938, 22.934], [6.67, 0.774, 25.065], [4.923, 8.421, 27.077], [6.673, 7.275, 26.655], [6.041, 2.685, 20.109], [1.414, 2.145, 23.209], [10.172, 7.279, 26.653], [4.986, 2.128, 23.034], [6.658, -0.413, 21.457], [6.67, 2.026, 26.648], [8.424, 4.613, 25.556], [4.922, 5.98, 27.033], [3.185, -0.366, 21.451], [4.925, -0.386, 23.395], [4.444, 7.85, 18.636], [8.537, 8.432, 19.282], [8.758, 0.47, 17.93], [3.892, 0.269, 12.559], [4.036, 7.035, 17.937], [2.836, 3.955, 15.628], [3.836, -0.563, 16.682], [6.834, 3.583, 19.199], [9.788, 6.656, 18.458], [1.524, 9.23, 19.362], [9.735, 6.536, 15.519], [2.967, 2.832, 15.599], [4.869, 8.693, 19.326], [6.976, 7.403, 13.646], [3.985, 7.422, 14.286], [3.907, 0.01, 13.69], [9.185, 7.533, 18.896], [3.198, 4.898, 21.439], [1.831, 7.744, 15.105], [7.837, 0.976, 18.406], [6.682, 7.877, 14.653], [0.634, 3.543, 18.536], [4.672, 0.24, 16.495], [9.384, 7.629, 15.69], [8.029, 3.735, 19.57], [10.074, 5.44, 15.35], [2.913, 7.584, 14.706], [8.428, 7.404, 23.221], [5.51, 1.027, 16.315], [1.425, -0.374, 23.375], [1.746, -0.157, 19.081], [10.422, 3.224, 17.688], [6.163, 3.97, 18.283], [3.869, 0.513, 11.42], [6.392, 8.351, 15.662], [3.122, 2.429, 21.38]]}, "run_times": ["melt and quench of 2 cells with the learned potential PET-MAD, 64 runs (180 atoms): 2,877 to 6,051 s each on 4 vCPUs (AMD EPYC, Intel Xeon).", "r²SCAN relaxation, 117 runs (180 atoms): 285 to 1,718 s each on 16 vCPUs (AMD EPYC, Intel Xeon).", "HSE06 single point, 3 runs (180 atoms): 545 to 676 s each on 16 vCPUs (AMD EPYC).", "r²SCAN relaxation, 4 runs (180 atoms): 902 to 1,943 s each on 16 vCPUs (AMD EPYC, Intel Xeon)."]}